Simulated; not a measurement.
{"material": "amorphous Si₃N₄", "defect": "Ge in place of Si", "method": "These results are calculated by density functional theory, in the hybrid HSE06 unless a key names another functional. The film is modelled by 6 periodic cells, with no surface, which were chosen from 32 for a low energy, a wide gap and few dangling bonds. First learned NEP potentials quenched them from the melt at about 20 K/ps and a chosen density, with springs against gas molecules, and the learned PET-MAD-S 1.6 annealed those. r²SCAN then aged each by keeping whichever of over 100 local disturbances lowered it, and r²SCAN+rVV10 relaxed it to zero stress. Plain r²SCAN then relaxed its atoms once more. Each site is a random Si atom of a cell. The film only relaxes about the defect, and isn't melted or annealed with it, so an impurity that was there during growth may be bonded otherwise. Our plane-wave PAW DFT code relaxed each charge at fixed volume and spin, first in r²SCAN (500 eV) from distorted starts and from the neighbouring charges' structures, and then in HSE06 (450 eV) from the best of those, at Γ. Spin–orbit coupling and zero-point motion are left out. Charged cells have Kumagai and Oba's correction, and vertical levels that of Gake et al., both in our own code, with the film's dielectric constants from perturbation theory in r²SCAN, at Γ in one to three of its cells.", "known_error": "In our tests, mostly on vacancies, H and main-group guests in oxides and nitrides, a site's thermodynamic level in HSE06 moved by 0.05 eV in VASP at the same structures (root mean square), by 0.2 in a cell four times as large, and by 0.2 with 60% more starts, which moved a mean of six sites by 0.1. Most hardly moved, and a few by 1 eV or more. Those starts moved HSE06's vertical levels by 0.4 eV, and formation energies in both HSE06 and r²SCAN by 0.2, apart from two sites in Si₃N₄. Where we compared them, HSE06's gaps of such cells lay from about 1.5 eV under measured ones (SiO₂ and AlN) to about 1 over (Nb₂O₅), so whether a level near an edge is in a real film's gap isn't settled.", "check_against_measurements": "We found no measured level of an identified defect in an amorphous nitride. In HSE06, eleven vertical levels in amorphous oxides were 0.9 eV from measured absorption, photoemission and detrapping energies (root mean square), which misses our bar of 0.6, though an absorption also has the attraction that these leave out. The error in a change was 1.2 eV, against 2.1 for predicting none. HSE06's thermodynamic levels in two silicate glasses failed against redox potentials in melts: under 80% of pairs were in order, and changes were worse than predicting none. A melt compensates each charge and these cells don't, and the errors follow the defect's charge, by about 1 eV for each unit.", "definitions": "A level is the Fermi level at which two relaxed charges are equal in energy, whatever barrier lies between them. A vertical level keeps the atoms of its first charge, and has no attraction between electron and hole. Each method's edges are its own highest filled and lowest empty levels of the same cell with nothing added. They can be tail states, and they and the film's own traps can lie on the miscoordinated atoms that a fast quench leaves. U is the level at which a charge gains an electron less that at which it loses one. It is given only at sites where every carrier is on or beside the defect, and the spin on the Ge changes in both steps with no bond between anions made or broken, so its mean needn't be the difference of the mean levels. A carrier counts as spread if under about half of it lies in a sphere of 15 atoms' volume. So small a cell can't hold a shallow, hydrogen-like state. A state with no unpaired electron is spin-restricted. Each method has its own state of each charge, which is the lowest that it found, except that one with a spread carrier has to be 0.7 eV lower to count, and one with a carrier trapped elsewhere 0.5 eV. Charges that weren't tried can be lower, as the film itself can trap further carriers. A bond is any contact within 0.45 Å of the covalent radii's sum that no third atom bridges at over 80°. Formation energies have the Fermi level at the method's own valence edge, and exchange atoms with Ge and Si. They leave out what the glass itself gained, where undoing the defect shows a gain. If the Ge held all the change, its formal valence would be the charge plus 4. An atom's spin or share is that in its Voronoi cell.", "charges_tried": ["+1", "0", "−1", "−2"], "site": "3 of 6", "place_angstrom": [8.75, 5.05, 1.27], "bonds_of_the_Si_that_was_there_in_r2scan": "N at 1.70, N at 1.73, N at 1.79, N at 1.79 Å", "the_host_cells_atoms_by_number_of_bonds_in_r2scan": {"N": {"2": 2, "3": 58, "4": 4}, "Si": {"4": 46, "5": 2}}, "structure_before_relaxing_made_from_the_r2scan_host": {"lattice_angstrom": [[10.363, -0.041, -0.136], [-0.044, 10.863, -0.003], [-0.137, -0.004, 10.615]], "positions_angstrom": {"N1": [3.04, 2.51, 8.43], "N2": [-0.09, 9.05, 1.24], "N3": [1.96, 9.87, 6.26], "N4": [-0.07, 11.38, 4.75], "N5": [0.28, 3.41, 8.57], "N6": [6.81, 1.57, 6.49], "N7": [0.49, 6.35, 8.91], "N8": [5.92, 7.85, 3.99], "N9": [4.31, 0.57, 6.84], "N10": [3.05, 3.86, 4.14], "N11": [4.93, 1.54, 4.39], "N12": [10.06, 4.34, 0.41], "N13": [9.51, 6.53, 1.94], "N14": [2.11, 1.58, 4.83], "N15": [7.26, 5.48, 0.38], "N16": [8.99, 7.84, 4.51], "N17": [4.69, 0.67, 9.92], "N18": [4.78, 9.0, 10.05], "N19": [0.64, 0.8, 7.42], "N20": [9.69, 5.72, 6.24], "N21": [2.15, 7.24, 5.91], "N22": [6.83, 2.34, 9.8], "N23": [4.6, 6.34, 0.4], "N24": [0.63, 3.12, 2.92], "N25": [9.13, 1.8, 0.97], "N26": [2.05, 4.66, 6.71], "N27": [8.69, 7.51, 9.84], "N28": [7.23, 5.23, 6.66], "N29": [8.1, 3.93, 2.38], "N30": [4.66, 8.51, 6.81], "N31": [4.69, 3.41, 6.43], "N32": [3.4, 6.92, 8.5], "N33": [0.88, 5.75, 4.14], "N34": [4.54, 5.79, 5.53], "N35": [4.69, 3.61, 0.44], "N36": [1.81, 2.39, 0.62], "N37": [10.05, 8.76, 7.19], "N38": [7.55, 8.2, 1.79], "N39": [2.55, 10.18, 0.77], "N40": [6.65, 3.65, 4.76], "N41": [8.69, -0.62, 2.88], "N42": [6.31, 1.79, 1.8], "N43": [3.6, 1.41, 2.37], "N44": [8.1, 1.71, 3.92], "N45": [7.56, 7.81, 6.54], "N46": [8.73, 0.95, 8.56], "N47": [0.87, 8.62, 3.64], "N48": [9.04, 2.95, 6.47], "N49": [3.75, 7.38, 2.89], "N50": [0.96, 0.48, 2.42], "N51": [7.62, 5.99, 4.08], "N52": [3.59, 9.48, 4.52], "N53": [2.67, 10.45, 8.66], "N54": [5.63, 10.14, 2.57], "N55": [8.56, 5.0, 8.76], "N56": [6.17, 7.05, 8.76], "N57": [2.23, 7.42, 0.35], "N58": [7.39, 10.55, 0.2], "N59": [5.56, 5.2, 2.7], "N60": [2.22, 4.71, 9.71], "N61": [8.18, 10.38, 5.86], "N62": [0.71, 9.08, 9.41], "N63": [2.53, 4.99, 1.76], "N64": [6.62, 9.94, 8.14], "Si65": [9.86, 1.98, 7.73], "Si66": [3.51, 10.14, 10.1], "Si67": [7.54, 6.21, 9.46], "Si68": [3.42, 2.16, 3.93], "Si69": [7.61, 0.29, 7.33], "Si70": [-0.07, 7.1, 3.56], "Si71": [3.61, 1.02, 8.36], "Si72": [1.25, 0.56, 5.87], "Si73": [4.93, 6.43, 3.76], "Si74": [6.28, 8.32, 7.52], "Si75": [5.98, 10.22, 9.72], "Si76": [1.0, 5.84, 5.91], "Si77": [5.22, 0.94, 2.8], "Si78": [3.81, 9.92, 6.21], "Si79": [7.52, 7.58, 3.44], "Si80": [2.05, 8.69, 4.9], "Si81": [8.7, 0.21, 4.36], "Si82": [7.75, 2.52, 5.39], "Si83": [1.98, 3.71, 8.28], "Si84": [2.07, 6.41, 9.5], "Si85": [8.74, 4.54, 7.14], "Si86": [10.15, 4.77, 9.37], "Si87": [2.92, 3.82, 0.46], "Si88": [9.01, 7.86, 0.9], "Si89": [2.27, 0.89, 1.43], "Si90": [0.0, 9.91, 2.71], "Si91": [6.99, 4.6, 3.44], "Si92": [5.61, 5.08, 0.93], "Si93": [0.8, 1.6, 3.7], "Si94": [5.21, 1.77, 6.05], "Si95": [1.71, 4.5, 3.22], "Si96": [7.26, 9.9, 1.81], "Si97": [1.07, 9.98, 7.97], "Si98": [3.63, 7.11, 6.8], "Si99": [0.2, 2.86, 1.2], "Si100": [5.88, 4.57, 6.0], "Si101": [3.42, 4.32, 5.73], "Si102": [7.94, 2.22, 2.23], "Si103": [5.66, 2.2, 0.15], "Si104": [3.22, 6.58, 1.46], "Si105": [8.83, 8.81, 6.04], "Si106": [4.71, 7.31, 9.63], "Si107": [1.38, 8.93, 0.37], "Si108": [10.0, 7.84, 8.69], "Si109": [8.15, 6.4, 5.68], "Si110": [8.03, 1.26, 10.16], "Si111": [4.7, 8.87, 3.36], "Ge112": [8.75, 5.05, 1.27]}}, "gap_in_hse06_ev": 4.19, "gap_in_r2scan_ev": 3.3, "levels": [{"charges": "+1/0", "above_valence_edge_in_hse06_ev": 0.52, "below_conduction_edge_in_hse06_ev": 3.67, "above_valence_edge_in_r2scan_ev": -0.03, "notes_on_hse06": ["Here a carrier lies mainly on the film's atoms beyond the defect's first neighbours at charge +1, in a trap that the film has anyway or that the defect made."]}, {"charges": "0/−1", "above_valence_edge_in_hse06_ev": 3.08, "below_conduction_edge_in_hse06_ev": 1.11, "above_valence_edge_in_r2scan_ev": 2.4, "notes_on_hse06": ["Here a carrier lies mainly on the film's atoms beyond the defect's first neighbours at charge −1, in a trap that the film has anyway or that the defect made."]}, {"charges": "−1/−2", "above_valence_edge_in_hse06_ev": 3.27, "below_conduction_edge_in_hse06_ev": 0.91, "above_valence_edge_in_r2scan_ev": 2.84, "notes_on_hse06": ["Here a carrier lies mainly on the film's atoms beyond the defect's first neighbours at charge −1 and −2, in a trap that the film has anyway or that the defect made."]}], "states_in_hse06": [{"charge": "+1", "unpaired_electrons": 1, "carriers": "some trapped elsewhere in the film", "lowest_of_the_charges_tried_at_fermi_levels": "below 0.52 eV", "formation_energy_in_r2scan_ev": 2.52, "correction_included_in_hse06_ev": 0.29, "bonds_of_the_added_Ge": "N at 1.79, N at 1.81, N at 1.87, N at 1.88 Å", "atoms_with_most_spin": [{"atom": "N22", "spin": 0.8, "from_the_added_atom_angstrom": 3.7, "bonds": "Si at 1.71, Si at 1.73 Å"}], "unpaired_electrons_tried_in_either_method": [1], "starts": {"HSE06": 3, "r²SCAN": 15}, "largest_force_ev_per_angstrom": 0.015, "relaxed_positions_of_atoms_that_moved_over_0.15_angstrom": {"N22": [6.92, 2.4, 9.98]}}, {"charge": "0", "unpaired_electrons": 0, "lowest_of_the_charges_tried_at_fermi_levels": "above 0.52 eV and below 3.08 eV", "formation_energy_in_r2scan_ev": 2.48, "bonds_of_the_added_Ge": "N at 1.79, N at 1.81, N at 1.87, N at 1.88 Å", "unpaired_electrons_tried_in_either_method": [0], "starts": {"HSE06": 1, "r²SCAN": 10}, "largest_force_ev_per_angstrom": 0.034}, {"charge": "−1", "unpaired_electrons": 1, "carriers": "some trapped elsewhere in the film", "lowest_of_the_charges_tried_at_fermi_levels": "above 3.08 eV and below 3.27 eV", "formation_energy_in_r2scan_ev": 4.89, "correction_included_in_hse06_ev": 0.17, "bonds_of_the_added_Ge": "N at 1.78, N at 1.81, N at 1.87, N at 1.89 Å", "atoms_with_most_spin": [{"atom": "Si98", "spin": 0.54, "from_the_added_atom_angstrom": 7.3, "bonds": "N at 1.73, N at 1.78, N at 1.79 Å"}, {"atom": "N34", "spin": 0.12, "from_the_added_atom_angstrom": 5.7, "bonds": "Si at 1.73, Si at 1.75, Si at 1.79 Å"}], "other_minima": [{"uncorrected_energy_over_this_in_hse06_ev": 1.08, "unpaired_electrons": 1, "carriers": "on or beside the defect"}], "unpaired_electrons_tried_in_either_method": [1], "starts": {"HSE06": 2, "r²SCAN": 13}, "largest_force_ev_per_angstrom": 0.044, "relaxed_positions_of_atoms_that_moved_over_0.15_angstrom": {"N32": [3.24, 7.22, 8.72], "N34": [4.69, 5.63, 5.22], "N57": [2.11, 7.4, 0.5], "Si98": [3.54, 7.11, 7.03]}}, {"charge": "−2", "unpaired_electrons": 0, "carriers": "some trapped elsewhere in the film", "lowest_of_the_charges_tried_at_fermi_levels": "above 3.27 eV", "formation_energy_in_r2scan_ev": 7.73, "correction_included_in_hse06_ev": 0.75, "bonds_of_the_added_Ge": "N at 1.80, N at 1.85, N at 1.86, N at 1.90 Å", "shortest_new_or_shortened_unbridged_contacts_between_the_films_cations": ["Si98–Si101 at 2.51 Å"], "trapped_pairs": [{"what": "a pair of electrons", "mainly_on": [{"atom": "Si98", "share": 0.31, "from_the_added_atom_angstrom": 6.6, "bonds": "N at 1.76, N at 1.82, N at 1.86, Si at 2.51 Å"}, {"atom": "N34", "share": 0.16, "from_the_added_atom_angstrom": 6.0, "bonds": "Si at 1.67, Si at 1.69, Si at 1.81 Å"}, {"atom": "Si101", "share": 0.11, "from_the_added_atom_angstrom": 6.7, "bonds": "N at 1.78, N at 1.81, N at 1.81, N at 1.85, Si at 2.51 Å"}, {"atom": "N26", "share": 0.1, "from_the_added_atom_angstrom": 6.2, "bonds": "Si at 1.74, Si at 1.75, Si at 1.81 Å"}]}], "other_minima": [{"uncorrected_energy_over_this_in_hse06_ev": 0.9, "unpaired_electrons": 2, "carriers": "some away from the defect"}], "unpaired_electrons_tried_in_either_method": [0, 2], "starts": {"HSE06": 2, "r²SCAN": 22}, "largest_force_ev_per_angstrom": 0.055, "relaxed_positions_of_atoms_that_moved_over_0.15_angstrom": {"N2": [-0.1, 9.2, 1.15], "N8": [6.14, 7.84, 3.78], "N12": [9.96, 4.18, 0.27], "N13": [9.37, 6.92, 2.19], "N15": [6.98, 5.38, 0.03], "N17": [4.8, 0.77, 9.85], "N22": [7.04, 2.55, 10.12], "N29": [8.01, 3.74, 2.12], "N32": [3.22, 7.21, 8.7], "N34": [4.9, 5.64, 5.04], "N38": [7.45, 8.24, 1.55], "N40": [6.79, 3.6, 4.59], "N57": [2.08, 7.42, 0.52], "N59": [5.7, 5.2, 2.47], "Si68": [3.41, 2.3, 4.01], "Si73": [5.18, 6.41, 3.59], "Si79": [7.79, 7.45, 3.15], "Si84": [2.01, 6.48, 9.62], "Si91": [7.1, 4.57, 3.24], "Si92": [5.48, 5.1, 0.79], "Si98": [3.55, 6.94, 6.99], "Si100": [5.99, 4.56, 5.75], "Si101": [3.58, 4.7, 5.84], "Si102": [7.91, 2.08, 2.27], "Ge112": [8.12, 4.01, 0.28]}}]}